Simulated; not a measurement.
{"series": "recombinative desorption, as the face changes (reaction: F* + H* → HF(g); crystal: Si; cover of the other sites: H; site's atoms: Ge and Ge)", "what_changes": "the face", "about": "These values are gathered from the members' own records, and the series may have further members that aren't given here. A pair of members is compared in the methods that have both. The methods disagree on it if two put it in opposite orders, each by more than any stated margin, and it's otherwise too close to tell if one is within that margin. Signs are counted likewise. A percentage is null where the mean size is within the margin. Agreement between methods doesn't show that they're right.", "quantities": [{"quantity": "the barrier from the lowest earlier minimum on the surface to the saddle, in eV", "methods_and_checks": [{"for": ["(001)-2×1, at the two atoms of one dimer (Ge–F and Ge–H)", "(110), at two bonded surface atoms (Ge–F and Ge–H)"], "about": "Plane-wave PAW DFT on slabs in the DFT code, with no zero-point terms. A learned potential proposed the structures, r²SCAN+rVV10 converged them, and any other method is a single point on those. This sort of step missed our check against measurements. Against 6 measured barriers to the desorption of H₂ from Si, Ge and diamond, and of HCl and HBr from Ge, with zero-point terms added and the lowest of our mechanisms for each, r²SCAN+rVV10 was off by 0.33 eV on average (15% of their mean size), and too high in 4. On the same structures the error was 0.34 eV (15%) in HSE06-D3(BJ), 0.43 eV (19%) in rev-vdW-DF2, 0.49 eV (21%) in RPBE. Of 8 differences over 0.3 eV between those cases, r²SCAN+rVV10 had the right sign in 8, and was off by 0.63 eV (39%) on average. Most of the references rest on desorption peaks with an assumed prefactor, and are uncertain by about 15%. The largest misses, on diamond, are each for one mechanism. RPBE has no dispersion term, so can put a state that dispersion binds, as it does a large adsorbed molecule, far too high. The methods' agreement is therefore also counted without it. A value “on a cluster” is a hybrid's on the slab, corrected to the named method on a cluster that is cut from it, and so isn't independent of that hybrid's."}, {"for": ["(111), at two neighbouring top atoms (Ge–F and Ge–H)"], "about": "Plane-wave PAW DFT on slabs in the DFT code, with no zero-point terms. A learned potential proposed the structures, r²SCAN+rVV10 converged them, and any other method is a single point on those. This sort of step missed our check against measurements. Against 6 measured barriers to the desorption of H₂ from Si, Ge and diamond, and of HCl and HBr from Ge, with zero-point terms added and the lowest of our mechanisms for each, r²SCAN+rVV10 was off by 0.33 eV on average (15% of their mean size), and too high in 4. On the same structures the error was 0.34 eV (15%) in HSE06-D3(BJ), 0.43 eV (19%) in rev-vdW-DF2, 0.49 eV (21%) in RPBE. Of 8 differences over 0.3 eV between those cases, r²SCAN+rVV10 had the right sign in 8, and was off by 0.63 eV (39%) on average. Most of the references rest on desorption peaks with an assumed prefactor, and are uncertain by about 15%. The largest misses, on diamond, are each for one mechanism. RPBE has no dispersion term, so can put a state that dispersion binds, as it does a large adsorbed molecule, far too high. The methods' agreement is therefore also counted without it."}], "members": [{"member": "(001)-2×1, at the two atoms of one dimer (Ge–F and Ge–H)", "r²SCAN+rVV10": 1.83, "CCSD(T) on a cluster": 2.03, "HSE06-D3(BJ)": 1.87, "rev-vdW-DF2": 1.61, "RPBE": 1.68, "ωB97M-V": 2.01}, {"member": "(110), at two bonded surface atoms (Ge–F and Ge–H)", "r²SCAN+rVV10": 2.13, "CCSD(T) on a cluster": 2.34, "HSE06-D3(BJ)": 2.18, "rev-vdW-DF2": 1.92, "RPBE": 1.98, "ωB97M-V on a cluster": 2.3}, {"member": "(111), at two neighbouring top atoms (Ge–F and Ge–H)", "note": "Its own record lists a doubt.", "r²SCAN+rVV10": 1.84, "HSE06-D3(BJ)": 1.9, "rev-vdW-DF2": 1.61, "RPBE": 1.69}], "agreement": {"margin": 0.03, "all methods but CCSD(T) on a cluster and RPBE and ωB97M-V on a cluster": {"on_each_member's_sign": {"agree": 3, "disagree": 0}, "on_each_pair's_order": {"agree": 2, "disagree": 0, "too_close_to_tell": 1}}, "all methods": {"on_each_member's_sign": {"agree": 3, "disagree": 0}, "on_each_pair's_order": {"agree": 2, "disagree": 0, "too_close_to_tell": 1}}, "HSE06-D3(BJ) against r²SCAN+rVV10": {"on_each_member's_sign": {"agree": 3, "disagree": 0}, "on_each_pair's_order": {"agree": 2, "disagree": 0, "too_close_to_tell": 1}, "mean_difference": 0.05, "mean_absolute_difference_as_percent_of_the_mean_size": 2.6, "mean_absolute_difference_in_changes_between_members_as_percent_of_their_mean_size": 6.7}, "rev-vdW-DF2 against r²SCAN+rVV10": {"on_each_member's_sign": {"agree": 3, "disagree": 0}, "on_each_pair's_order": {"agree": 2, "disagree": 0, "too_close_to_tell": 1}, "mean_difference": -0.22, "mean_absolute_difference_as_percent_of_the_mean_size": 11.4, "mean_absolute_difference_in_changes_between_members_as_percent_of_their_mean_size": 6.7}, "RPBE against r²SCAN+rVV10": {"on_each_member's_sign": {"agree": 3, "disagree": 0}, "on_each_pair's_order": {"agree": 2, "disagree": 0, "too_close_to_tell": 1}, "mean_difference": -0.15, "mean_absolute_difference_as_percent_of_the_mean_size": 7.8, "mean_absolute_difference_in_changes_between_members_as_percent_of_their_mean_size": 0.0}, "CCSD(T) on a cluster against r²SCAN+rVV10": {"on_each_member's_sign": {"agree": 2, "disagree": 0}, "on_each_pair's_order": {"agree": 1, "disagree": 0}, "mean_difference": 0.205, "mean_absolute_difference_as_percent_of_the_mean_size": 10.4, "mean_absolute_difference_in_changes_between_members_as_percent_of_their_mean_size": 3.3}}}, {"quantity": "the largest rise on the whole way from the reactants to the products, any desorption included, in eV", "methods_and_checks": [{"for": ["(001)-2×1, at the two atoms of one dimer (Ge–F and Ge–H)", "(110), at two bonded surface atoms (Ge–F and Ge–H)"], "about": "Plane-wave PAW DFT on slabs in the DFT code, with no zero-point terms. A learned potential proposed the structures, r²SCAN+rVV10 converged them, and any other method is a single point on those. This sort of step missed our check against measurements. Against 6 measured barriers to the desorption of H₂ from Si, Ge and diamond, and of HCl and HBr from Ge, with zero-point terms added and the lowest of our mechanisms for each, r²SCAN+rVV10 was off by 0.33 eV on average (15% of their mean size), and too high in 4. On the same structures the error was 0.34 eV (15%) in HSE06-D3(BJ), 0.43 eV (19%) in rev-vdW-DF2, 0.49 eV (21%) in RPBE. Of 8 differences over 0.3 eV between those cases, r²SCAN+rVV10 had the right sign in 8, and was off by 0.63 eV (39%) on average. Most of the references rest on desorption peaks with an assumed prefactor, and are uncertain by about 15%. The largest misses, on diamond, are each for one mechanism. RPBE has no dispersion term, so can put a state that dispersion binds, as it does a large adsorbed molecule, far too high. The methods' agreement is therefore also counted without it. A value “on a cluster” is a hybrid's on the slab, corrected to the named method on a cluster that is cut from it, and so isn't independent of that hybrid's."}, {"for": ["(111), at two neighbouring top atoms (Ge–F and Ge–H)"], "about": "Plane-wave PAW DFT on slabs in the DFT code, with no zero-point terms. A learned potential proposed the structures, r²SCAN+rVV10 converged them, and any other method is a single point on those. This sort of step missed our check against measurements. Against 6 measured barriers to the desorption of H₂ from Si, Ge and diamond, and of HCl and HBr from Ge, with zero-point terms added and the lowest of our mechanisms for each, r²SCAN+rVV10 was off by 0.33 eV on average (15% of their mean size), and too high in 4. On the same structures the error was 0.34 eV (15%) in HSE06-D3(BJ), 0.43 eV (19%) in rev-vdW-DF2, 0.49 eV (21%) in RPBE. Of 8 differences over 0.3 eV between those cases, r²SCAN+rVV10 had the right sign in 8, and was off by 0.63 eV (39%) on average. Most of the references rest on desorption peaks with an assumed prefactor, and are uncertain by about 15%. The largest misses, on diamond, are each for one mechanism. RPBE has no dispersion term, so can put a state that dispersion binds, as it does a large adsorbed molecule, far too high. The methods' agreement is therefore also counted without it."}], "members": [{"member": "(001)-2×1, at the two atoms of one dimer (Ge–F and Ge–H)", "r²SCAN+rVV10": 1.89, "CCSD(T) on a cluster": 2.03, "HSE06-D3(BJ)": 1.87, "rev-vdW-DF2": 1.61, "RPBE": 1.68, "ωB97M-V": 2.01}, {"member": "(110), at two bonded surface atoms (Ge–F and Ge–H)", "r²SCAN+rVV10": 2.13, "CCSD(T) on a cluster": 2.34, "HSE06-D3(BJ)": 2.18, "rev-vdW-DF2": 1.92, "RPBE": 1.98, "ωB97M-V on a cluster": 2.3}, {"member": "(111), at two neighbouring top atoms (Ge–F and Ge–H)", "note": "Its own record lists a doubt.", "r²SCAN+rVV10": 2.13, "HSE06-D3(BJ)": 2.0, "rev-vdW-DF2": 2.02, "RPBE": 1.76}], "agreement": {"margin": 0.03, "all methods but CCSD(T) on a cluster and RPBE and ωB97M-V on a cluster": {"on_each_member's_sign": {"agree": 3, "disagree": 0}, "on_each_pair's_order": {"agree": 2, "disagree": 1}}, "all methods": {"on_each_member's_sign": {"agree": 3, "disagree": 0}, "on_each_pair's_order": {"agree": 2, "disagree": 1}}, "HSE06-D3(BJ) against r²SCAN+rVV10": {"on_each_member's_sign": {"agree": 3, "disagree": 0}, "on_each_pair's_order": {"agree": 2, "disagree": 0, "too_close_to_tell": 1}, "mean_difference": -0.0333, "mean_absolute_difference_as_percent_of_the_mean_size": 3.3, "mean_absolute_difference_in_changes_between_members_as_percent_of_their_mean_size": 75.0}, "rev-vdW-DF2 against r²SCAN+rVV10": {"on_each_member's_sign": {"agree": 3, "disagree": 0}, "on_each_pair's_order": {"agree": 2, "disagree": 0, "too_close_to_tell": 1}, "mean_difference": -0.2, "mean_absolute_difference_as_percent_of_the_mean_size": 9.8, "mean_absolute_difference_in_changes_between_members_as_percent_of_their_mean_size": 70.8}, "RPBE against r²SCAN+rVV10": {"on_each_member's_sign": {"agree": 3, "disagree": 0}, "on_each_pair's_order": {"agree": 2, "disagree": 0, "too_close_to_tell": 1}, "mean_difference": -0.243, "mean_absolute_difference_as_percent_of_the_mean_size": 11.9, "mean_absolute_difference_in_changes_between_members_as_percent_of_their_mean_size": 91.7}, "CCSD(T) on a cluster against r²SCAN+rVV10": {"on_each_member's_sign": {"agree": 2, "disagree": 0}, "on_each_pair's_order": {"agree": 1, "disagree": 0}, "mean_difference": 0.175, "mean_absolute_difference_as_percent_of_the_mean_size": 8.7, "mean_absolute_difference_in_changes_between_members_as_percent_of_their_mean_size": 29.2}}}, {"quantity": "the reaction energy, in eV", "methods_and_checks": [{"for": ["(001)-2×1, at the two atoms of one dimer (Ge–F and Ge–H)", "(110), at two bonded surface atoms (Ge–F and Ge–H)"], "about": "Plane-wave PAW DFT on slabs in the DFT code, with no zero-point terms. A learned potential proposed the structures, r²SCAN+rVV10 converged them, and any other method is a single point on those. This sort of step missed our check against measurements. Against 6 measured barriers to the desorption of H₂ from Si, Ge and diamond, and of HCl and HBr from Ge, with zero-point terms added and the lowest of our mechanisms for each, r²SCAN+rVV10 was off by 0.33 eV on average (15% of their mean size), and too high in 4. On the same structures the error was 0.34 eV (15%) in HSE06-D3(BJ), 0.43 eV (19%) in rev-vdW-DF2, 0.49 eV (21%) in RPBE. Of 8 differences over 0.3 eV between those cases, r²SCAN+rVV10 had the right sign in 8, and was off by 0.63 eV (39%) on average. Most of the references rest on desorption peaks with an assumed prefactor, and are uncertain by about 15%. The largest misses, on diamond, are each for one mechanism. RPBE has no dispersion term, so can put a state that dispersion binds, as it does a large adsorbed molecule, far too high. The methods' agreement is therefore also counted without it. A value “on a cluster” is a hybrid's on the slab, corrected to the named method on a cluster that is cut from it, and so isn't independent of that hybrid's."}, {"for": ["(111), at two neighbouring top atoms (Ge–F and Ge–H)"], "about": "Plane-wave PAW DFT on slabs in the DFT code, with no zero-point terms. A learned potential proposed the structures, r²SCAN+rVV10 converged them, and any other method is a single point on those. This sort of step missed our check against measurements. Against 6 measured barriers to the desorption of H₂ from Si, Ge and diamond, and of HCl and HBr from Ge, with zero-point terms added and the lowest of our mechanisms for each, r²SCAN+rVV10 was off by 0.33 eV on average (15% of their mean size), and too high in 4. On the same structures the error was 0.34 eV (15%) in HSE06-D3(BJ), 0.43 eV (19%) in rev-vdW-DF2, 0.49 eV (21%) in RPBE. Of 8 differences over 0.3 eV between those cases, r²SCAN+rVV10 had the right sign in 8, and was off by 0.63 eV (39%) on average. Most of the references rest on desorption peaks with an assumed prefactor, and are uncertain by about 15%. The largest misses, on diamond, are each for one mechanism. RPBE has no dispersion term, so can put a state that dispersion binds, as it does a large adsorbed molecule, far too high. The methods' agreement is therefore also counted without it."}], "members": [{"member": "(001)-2×1, at the two atoms of one dimer (Ge–F and Ge–H)", "r²SCAN+rVV10": 1.89, "CCSD(T) on a cluster": 1.79, "HSE06-D3(BJ)": 1.72, "rev-vdW-DF2": 1.54, "RPBE": 1.32, "ωB97M-V": 1.93}, {"member": "(110), at two bonded surface atoms (Ge–F and Ge–H)", "r²SCAN+rVV10": 1.92, "CCSD(T) on a cluster": 1.8, "HSE06-D3(BJ)": 1.73, "rev-vdW-DF2": 1.56, "RPBE": 1.3, "ωB97M-V on a cluster": 1.89}, {"member": "(111), at two neighbouring top atoms (Ge–F and Ge–H)", "note": "Its own record lists a doubt.", "r²SCAN+rVV10": 2.13, "HSE06-D3(BJ)": 2.0, "rev-vdW-DF2": 2.02, "RPBE": 1.76}], "agreement": {"margin": 0.03, "all methods but CCSD(T) on a cluster and RPBE and ωB97M-V on a cluster": {"on_each_member's_sign": {"agree": 3, "disagree": 0}, "on_each_pair's_order": {"agree": 2, "disagree": 0, "too_close_to_tell": 1}}, "all methods": {"on_each_member's_sign": {"agree": 3, "disagree": 0}, "on_each_pair's_order": {"agree": 2, "disagree": 0, "too_close_to_tell": 1}}, "HSE06-D3(BJ) against r²SCAN+rVV10": {"on_each_member's_sign": {"agree": 3, "disagree": 0}, "on_each_pair's_order": {"agree": 2, "disagree": 0, "too_close_to_tell": 1}, "mean_difference": -0.163, "mean_absolute_difference_as_percent_of_the_mean_size": 8.2, "mean_absolute_difference_in_changes_between_members_as_percent_of_their_mean_size": 25.0}, "rev-vdW-DF2 against r²SCAN+rVV10": {"on_each_member's_sign": {"agree": 3, "disagree": 0}, "on_each_pair's_order": {"agree": 2, "disagree": 0, "too_close_to_tell": 1}, "mean_difference": -0.273, "mean_absolute_difference_as_percent_of_the_mean_size": 13.8, "mean_absolute_difference_in_changes_between_members_as_percent_of_their_mean_size": 104.2}, "RPBE against r²SCAN+rVV10": {"on_each_member's_sign": {"agree": 3, "disagree": 0}, "on_each_pair's_order": {"agree": 2, "disagree": 0, "too_close_to_tell": 1}, "mean_difference": -0.52, "mean_absolute_difference_as_percent_of_the_mean_size": 26.3, "mean_absolute_difference_in_changes_between_members_as_percent_of_their_mean_size": 104.2}, "CCSD(T) on a cluster against r²SCAN+rVV10": {"on_each_member's_sign": {"agree": 2, "disagree": 0}, "on_each_pair's_order": {"agree": 0, "disagree": 0, "too_close_to_tell": 1}, "mean_difference": -0.11, "mean_absolute_difference_as_percent_of_the_mean_size": 5.8, "mean_absolute_difference_in_changes_between_members_as_percent_of_their_mean_size": 66.7}}}]}